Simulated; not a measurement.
{"formula": "Na4Ba3P4", "space_group": "Immm", "property": "orbital make-up of the electronic states", "method": {"name": "r²SCAN+rVV10, with Löwdin's projections of the states", "program": "our DFT code", "known_error": "In our tests on 61 crystals, our DFT code and VASP agreed within 0.05 eV on a centre and 1 point on a share nine times in ten, but another choice of orbitals often changes a share by 10 to 60% of itself, and typically moves a centre by 0.1 eV, or by 0.3 for an early metal's d and 0.7 for a metal's p."}, "notes": ["Our DFT code projects the states on free atoms' orbitals, made orthogonal by Löwdin's method, and our own script averages over energy, so counts and shares are approximate.", "A shell's centre is the mean energy of the middle 80% of its filled states, over all its element's atoms, and its marks are the means around their 10% and 90% points. Its count includes its share of the bonds, so a formally empty shell has one too.", "Energies are from the valence-band top, and states are counted down to −17 eV. A shell may have gaps between its marks, so its centre is a mean and needn't be a level. Weight in a distant band can pull a mark far out, and the centre too.", "The shares of the highest filled and the lowest empty state are means over any states that are degenerate with them. Those within 0.3 eV can differ, since a flatter band nearby can outweigh that state.", "The rest of the states lies in shells that aren't named, such as most elements' outer s, or in no orbital, as between the atoms. Most metals' empty p shells aren't projected on, so their neighbours' counts and shares take in part of that weight.", "The empty d shell of Ba is projected on for the shares, and not for the counts.", "The d shell of Ba is wide enough to take in part of the neighbours' states, so its weight in the filled states can be too high.", "These states are calculated without spin–orbit coupling, which would split Ba 5p."], "caution": "The crystal's structure or ground state is in some doubt; see the notes after the results.", "structure": {"cell": {"a": 4.813, "b": 7.409, "c": 15.85}, "sites": [["Na", "8l", 0, 0.2987, 0.3246], ["Ba", "2a", 0, 0, 0], ["Ba", "4j", 0.5, 0, 0.373], ["P", "4h", 0, 0.1534, 0.5], ["P", "4i", 0, 0, 0.2077]], "relaxed_in": "r²SCAN+rVV10", "starting_structure": "a calculated one from the Open Quantum Materials Database"}, "values": {"filled_shells": {"Ba 5p": {"electrons_per_atom": 6.0, "centre_eV": -13.51, "lower_mark_eV": -13.8, "upper_mark_eV": -13.1}, "P 3p": {"electrons_per_atom": 4.7, "centre_eV": -1.47, "lower_mark_eV": -3.4, "upper_mark_eV": -0.5}}, "shares_within_0.3_eV_of_the_valence_band_top_percent": {"P 3p": 85, "Ba 5d": 10, "the rest": 5}, "shares_within_0.3_eV_of_the_conduction_band_bottom_percent": {"Ba 5d": 59, "P 3p": 20, "the rest": 21}, "shares_of_the_highest_filled_state_percent": {"P 3p": 92, "Ba 5d": 5, "the rest": 3}, "shares_of_the_lowest_empty_state_percent": {"Ba 5d": 61, "P 3p": 19, "the rest": 20}}, "ground_state": {"method": "r²SCAN+rVV10", "program": "our DFT code", "energy_above_hull_meV_per_atom": 0, "magnetic_order": "none"}, "notes_on_the_results": {"notes": ["The highest energy at which Ba 5p holds most of the states is −13.28 eV, and the next band begins 2.10 eV above that.", "The remaining notes are on the crystal's structure and ground state.", "In r²SCAN+rVV10, a gap as narrow as this crystal's is often half the real one, or less."]}, "run_times": {"this_property": ["Our DFT code, r²SCAN+rVV10 single point with density of states, 2 runs (11 atoms, 7×7×7 k-mesh, 12×12×12 k-mesh for the density of states): 49 to 52 s each on 16 vCPUs (Intel Xeon).", "Of these, the runs added for the analysis of the shells (methods run: r²SCAN+rVV10) used 14 vCPU-minutes.", "Of these, the runs added for the analysis of the band edges (methods run: r²SCAN+rVV10) used 13 vCPU-minutes.", "A calculation may also rest on runs that weren't added for it."]}}